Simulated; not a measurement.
{"formula": "Sc6Ga2ON", "space_group": "Fm-3m", "property": "orbital make-up of the electronic states", "method": {"name": "r²SCAN, with Löwdin's projections of the states", "program": "our DFT code", "known_error": "In our tests on 61 crystals, our DFT code and VASP agreed within 0.05 eV on a centre and 1 point on a share nine times in ten, but another choice of orbitals often changes a share by 10 to 60% of itself, and typically moves a centre by 0.1 eV, or by 0.3 for an early metal's d and 0.7 for a metal's p."}, "notes": ["Our DFT code projects the states on free atoms' orbitals, made orthogonal by Löwdin's method, and our own script averages over energy, so counts and shares are approximate.", "A shell's centre is the mean energy of the middle 80% of its filled states, over all its element's atoms, and its marks are the means around their 10% and 90% points. Its count includes its share of the bonds, so a formally empty shell has one too.", "What a shell has below the lowest energy that is counted, as in the 2s bands of N, O and F, is left out, so its count can be short.", "Energies are from the Fermi level, and states are counted down to −12 eV, or −17 for Ga 4s. A shell may have gaps between its marks, so its centre is a mean and needn't be a level. Weight in a distant band can pull a mark far out, and the centre too.", "Densities of states are of both spins, and are converged to about 5%, except beside narrow peaks and in dips. Those at the Fermi level are averaged over about 0.1 eV, so beside a steep edge they take in its tail.", "The rest of the states lies in shells that aren't named, such as most elements' outer s, or in no orbital, as between the atoms. Most metals' empty p shells aren't projected on, so their neighbours' counts and shares take in part of that weight.", "The d shell of Sc is wide enough to take in part of the neighbours' states, so its weight in the filled states and at the Fermi level can be too high."], "values": {"filled_shells": {"Sc 3d": {"electrons_per_atom": 1.8, "centre_eV": -2.33, "lower_mark_eV": -6.5, "upper_mark_eV": -0.2}, "Ga 4s": {"electrons_per_atom": 1.2, "centre_eV": -6.88, "lower_mark_eV": -7.7, "upper_mark_eV": -5.5}, "Ga 4p": {"electrons_per_atom": 2.8, "centre_eV": -2.24, "lower_mark_eV": -3.8, "upper_mark_eV": -1.5}, "O 2p": {"electrons_per_atom": 4.9, "centre_eV": -7.22, "lower_mark_eV": -7.6, "upper_mark_eV": -5.8}, "N 2p": {"electrons_per_atom": 4.2, "centre_eV": -4.89, "lower_mark_eV": -5.5, "upper_mark_eV": -4.3}}, "states_at_the_fermi_level_per_eV_per_atom": 0.53, "mean_states_per_eV_per_atom_in_ranges_from_the_fermi_level": {"−1.5 to 0 eV": 0.32, "−0.3 to 0 eV": 0.48, "0 to 0.3 eV": 0.46, "0 to 1.5 eV": 0.98}, "shares_at_the_fermi_level_percent": {"Sc 3d": 94, "O 2p": 1, "the rest": 4}, "states_at_the_fermi_level_per_eV_per_atom_of_its_element": {"Sc 3d": 0.83, "Ga 4s": 0.0, "Ga 4p": 0.009, "O 2p": 0.033, "N 2p": 0.019}}, "structure": {"cell": {"a": 8.706}, "sites": [["Sc", "24e", 0.2521, 0, 0], ["Ga", "8c", 0.25, 0.25, 0.25], ["O", "4a", 0, 0, 0], ["N", "4b", 0.5, 0.5, 0.5]], "relaxed_in": "r²SCAN", "starting_structure": "a calculated one from the Alexandria database"}, "ground_state": {"method": "r²SCAN", "program": "our DFT code", "energy_above_hull_meV_per_atom": 0, "magnetic_order": "none"}, "notes_on_the_results": {"notes": ["Within 1.5 eV of the Fermi level the density of states, per eV and atom and averaged over about 0.1 eV, is highest (2.00) at +1.15 eV. It stays above half of that from +0.73 to +1.33 eV. Within 1.5 eV of the Fermi level it is lowest (0.051) at −1.00 eV."]}, "run_times": {"this_property": ["Our DFT code, r²SCAN single point with density of states (10 atoms, 7×7×7 k-mesh, 13×13×13 k-mesh for the density of states): 27 s on 4 vCPUs (AMD EPYC)."]}}